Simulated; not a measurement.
{"formula": "Sr6PaO8", "space_group": "Fm-3m", "property": "Bader charges", "method": {"name": "r²SCAN, with Bader's analysis of the density", "program": "our DFT code", "known_error": "In our tests on over 100 crystals, our DFT code's and VASP's mean charges of an element differed by 0.01 e in the median, and by about 0.3 e at most, in perchlorates, where our DFT code's match a calculation with all the electrons."}, "notes": ["Sites are numbered by element in the order of the structure's list, and are given only where an element's atoms differ by 0.05 e or more.", "A Bader charge is not an oxidation state: in a salt it's usually smaller, and in an alloy it also counts how the atoms share the space.", "Our own script averages the atoms' charges, and gives any maximum of the density on a bond between two like atoms of a non-metal or metalloid to those atoms.", "The values leave out spin–orbit coupling.", "The remaining notes are on the crystal's structure and ground state.", "Few compounds of Pa have been made, so a missing competing phase is likelier than usual.", "A partly filled 5f shell has several states in r²SCAN, and a calculation can end in one that is up to 0.1 eV per atom above the lowest, with another gap and another ranking of the magnetic orders.", "r²SCAN puts the filled 5f levels of protactinium too high and the empty ones too low, so the real gap may be much wider than r²SCAN's, as it was by 1.5 to 2 eV in our tests of three dioxides.", "The ground state's two gaps alone don't show whether spin–orbit coupling has inverted the bands.", "r²SCAN can choose the wrong magnetic order, or give one to a crystal that really has none."], "caution": "The crystal's structure or ground state is in some doubt; see the notes after the results.", "structure": {"cell": {"a": 10.299}, "sites": [["Sr", "24d", 0, 0.25, 0.25], ["Pa", "4a", 0, 0, 0], ["O", "8c", 0.25, 0.25, 0.25], ["O", "24e", 0.2193, 0, 0]], "relaxed_in": "r²SCAN", "starting_structure": "a calculated one from the Alexandria database"}, "values": {"mean_charges_e": {"Sr": 1.55, "Pa": 2.52, "O": -1.48}, "charges_of_unlike_sites_e": {"O1": -1.54, "O2": -1.45}, "mean_basin_volumes_Å3": {"Sr": 17.7, "Pa": 17.0, "O": 18.3}}, "ground_state": {"method": "r²SCAN", "program": "our DFT code", "energy_above_hull_meV_per_atom": 30, "magnetic_order": "antiferromagnetic", "kind_of_order_is_decided_in_this_method": false}, "notes_on_the_results": {"notes": ["The remaining notes are on the crystal's structure and ground state.", "The ground state's moments on protactinium are the spins alone, without the orbital moments that spin–orbit coupling brings. The real moments on protactinium, and their order, may be quite different, or they may vanish.", "The magnetic order is undecided, since the lowest states are too close to rank with confidence. The spins lie 7.3 Å or more apart and hardly couple, so they would be paramagnetic at all but the lowest temperatures.", "The gap depends on the order: in r²SCAN and on the same k-points, another state, with a net moment of 1.0 μB per formula unit, has a gap that is 0.13 eV narrower."]}, "run_times": {"this_property": ["Our DFT code, r²SCAN single point with Bader charges (30 atoms, 108 k-points, spin-polarised): 27 s on 16 vCPUs (Intel Xeon)."]}}